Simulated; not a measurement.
{"formula": "ScZr4N5", "space_group": "I4/m", "property": "band gap", "method": {"name": "HSE06, without phonons or spin–orbit coupling", "program": "dft", "known_error": "In our tests HSE06 closed several narrow gaps, of up to 0.3 eV, and an optical one of 0.75 eV. A zero can also be false where the real crystal has a lower symmetry."}, "notes": ["The calculation keeps the crystal's symmetry, so it could miss a gap that needs orbitals or charges to order, or atoms to pair."], "structure": {"cell": {"a": 7.218, "c": 4.571}, "sites": [["Sc", "2a", 0, 0, 0], ["Zr", "8h", 0.2009, 0.3976, 0], ["N", "2b", 0, 0, 0.5], ["N", "8h", 0.0977, 0.7024, 0]], "relaxed_in": "r²SCAN", "starting_structure": "a calculated one from the Alexandria database"}, "values": {"band_gap_eV": 0.0}, "ground_state": {"method": "r²SCAN", "program": "dft", "energy_above_hull_meV_per_atom": 5, "band_gap_eV": 0.0, "magnetic_order": "none"}, "run_times": {"this_property": ["HSE06 single point with band energies (10 atoms, 192 k-points, bands at 5 k-points): 1.7 min on 16 vCPUs (AMD EPYC)."]}}